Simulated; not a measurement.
{"formula": "C8H6BrN3O2", "space_group": "P-1", "property": "Bader charges", "method": {"name": "r²SCAN+rVV10, with Bader's analysis of the density", "program": "our DFT code", "known_error": "In our tests on over 100 crystals, our DFT code's and VASP's mean charges of an element differed by 0.01 e in the median, and by about 0.3 e at most, in perchlorates, where our DFT code's match a calculation with all the electrons."}, "notes": ["Sites are numbered by element in the order of the structure's list, and are given only where an element's atoms differ by 0.05 e or more.", "A Bader charge is not an oxidation state: in a salt it's usually smaller, and in an alloy it also counts how the atoms share the space.", "Our own script averages the atoms' charges, and gives any maximum of the density on a bond between two like atoms of a non-metal or metalloid to those atoms.", "The remaining notes are on the crystal's structure and ground state.", "In a crystal of molecules, the gap in r²SCAN+rVV10 was typically 35 to 45% narrower than by G₀W₀ in our tests."], "values": {"mean_charges_e": {"C": 0.67, "H": 0.17, "O": -1.22, "N": -1.32, "Br": -0.03}, "charges_of_unlike_sites_e": {"C1": 0.39, "C2": 0.57, "C3": -0.03, "C4": -0.09, "C5": 1.45, "C6": 1.12, "C7": 0.06, "C8": 1.93, "H1": 0.07, "H2": 0.1, "H3": 0.09, "H4": 0.06, "H5": 0.17, "H6": 0.54, "N1": -1.27, "N2": -1.33, "N3": -1.36}, "mean_basin_volumes_Å3": {"C": 8.0, "H": 5.6, "O": 18.2, "N": 13.1, "Br": 35.5}}, "structure": {"cell": {"a": 4.651, "b": 9.473, "c": 9.655, "alpha": 82.43, "beta": 87.23, "gamma": 91.98}, "sites": [["C", "2i", 0.0151, 0.2541, 0.4889], ["C", "2i", 0.066, 0.5749, 0.7546], ["C", "2i", 0.0981, 0.0258, 0.8372], ["C", "2i", 0.1367, 0.3211, 0.2498], ["C", "2i", 0.165, 0.0842, 0.6884], ["C", "2i", 0.1897, 0.6402, 0.5252], ["C", "2i", 0.1852, 0.2313, 0.3732], ["C", "2i", 0.2299, 0.739, 0.2996], ["H", "2i", 0.1287, 1.0075, 0.145], ["H", "2i", 0.0975, 0.5048, 0.8503], ["H", "2i", 0.1367, 0.1088, 0.9032], ["H", "2i", 0.2359, 0.937, 0.8645], ["H", "2i", 0.3447, 0.1503, 0.3774], ["H", "2i", 0.4941, 0.5704, 0.3747], ["O", "2i", 0.3087, 0.7632, 0.1769], ["O", "2i", 0.3585, 0.0452, 0.6154], ["N", "2i", 0.0081, 0.807, 0.3708], ["N", "2i", 0.2322, 0.5552, 0.6414], ["N", "2i", 0.3339, 0.6392, 0.3984], ["Br", "2i", 0.3545, 0.3031, 0.0826]], "relaxed_in": "r²SCAN+rVV10", "starting_structure": "a measured one from the Crystallography Open Database"}, "ground_state": {"method": "r²SCAN+rVV10", "program": "our DFT code", "energy_above_hull_meV_per_atom": 235, "magnetic_order": "none"}, "notes_on_the_results": {"notes": ["The remaining notes are on the crystal's structure and ground state.", "Its volume ends 7% smaller than in the measured structure from which it began. The calculation leaves out thermal and zero-point expansion."]}, "run_times": {"this_property": ["Our DFT code, r²SCAN+rVV10 single point with Bader charges (40 atoms, 90 k-points): 16 s on 16 vCPUs (AMD EPYC)."]}}